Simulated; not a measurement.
{"formula": "AgCuCdSiSe4", "space_group": "I-4", "property": "point defect", "of": {"defect": "Sr on Ag's site"}, "method": {"name": "r²SCAN supercell at one k-point, searched from several starting structures in PBEsol, corrected for its size, and set against HSE06's band edges", "program": "VASP 6.6.1, with our DFT code for the band edges and the permittivity, and pydefect 0.10.1 for the correction"}, "notes": ["Charges from +1 to −1 were calculated, in a supercell of 48 atoms whose images lie 10.8 Å apart. There, at one mean-value k-point, away from Γ, VASP relaxed nine defect structures with PBEsol, and then, with r²SCAN, the best at each charge that the defect held. A relaxation stops, often at its first step in the second functional, once it is predicted to gain under 4 meV more in the first or 8 meV in the second, and that gain is counted. One that runs out of steps may have up to 50 meV left. The size correction (after Kumagai and Oba) uses a static permittivity of 10.1 to 11.6 by axis.", "Only the nearest neighbours are listed, so longer bonds may be left out.", "The remaining notes are on the crystal's structure and ground state.", "r²SCAN puts Cu's and Ag's filled d levels too high, so such a compound's gap is typically 0.6 to 1.1 eV too narrow, and can close."], "caution": "Some of these results are doubtful; see the notes after them.", "structure": {"cell": {"a": 5.832, "c": 11.269}, "sites": [["Ag", "2a", 0, 0, 0], ["Cu", "2b", 0, 0, 0.5], ["Cd", "2c", 0, 0.5, 0.25], ["Si", "2d", 0, 0.5, 0.75], ["Se", "8g", 0.2054, 0.2622, 0.6265]], "relaxed_in": "r²SCAN", "starting_structure": "a calculated one from the Open Quantum Materials Database"}, "values": {"host_band_gap_eV": 1.37, "stable_charges": [1, 0], "transition_levels": [{"charges": "+1/0", "above_valence_band_eV": 1.36, "below_conduction_band_eV": 0.01, "kind": "shallow donor"}], "formation_energy_with_fermi_level_at_valence_band_top_eV": {"+1": 0.88, "0": 2.23}, "formation_energy_with_fermi_level_in_mid_gap_eV": 1.56, "growth_for_these_energies": {"favours_the_defect": "most", "chemical_potentials_from_elements_at_0_K_eV": {"Sr": -4.34, "Ag": 0.0}, "in_equilibrium_with": ["the phases into which the crystal would decompose, in its place", "elemental Ag", "solid Ag₈SiSe₆ from Alexandria", "solid SiSe₂ (structure by analogy)", "solid SrAg₂SiSe₄ from OQMD"]}}, "ground_state": {"method": "r²SCAN", "program": "our DFT code", "energy_above_hull_meV_per_atom": 12, "magnetic_order": "none"}, "notes_on_the_results": {"notes": ["Aligned by the mean electrostatic potential, HSE06's valence-band top lies 0.55 eV below r²SCAN's, and its conduction-band bottom 0.17 eV above r²SCAN's, whose gap is 0.66 eV with the supercell's settings. Unless it is said below, a deep level stays put while those edges move, so its depth changes by that edge's shift.", "The level (+1/0) is shallow: no deeper state of its electron was found by a search that began in PBEsol, and a hydrogen-like model with a calculated band mass of 0.13 free-electron masses binds it by roughly 0.014 eV.", "At a charge of +1, it has 4 Se at 2.92 Å, where Ag had 4 Se at 2.63 Å.", "These energies put the crystal 12 meV per atom above its competing phases of other formulas, which is within the functional's error, so it is taken as level with them, which narrows the chemical potentials' range or fixes them.", "At a charge of −1 the extra electrons spread widely from each of the search's usual starting structures that settled in PBEsol, whose conduction band lies too low. So three distorted starting structures were relaxed again at a k-point where that band lies 0.46 eV higher. The lowest structure that kept those electrons localised wasn't the best at that charge back at the usual k-point. A DX centre isn't ruled out."], "on_the_method": {"known_error": "Twenty donors' levels were 0.15 eV from measured ones on average, but the seven deeper than 0.1 eV were 0.4 off and the worst 1.4; formation energies were 0.5 eV off for Schottky and Frenkel pairs, nearly all in halides, and a like calculation of neutral oxygen vacancies was 0.8 eV off."}}, "run_times": {"this_property": ["Our DFT code, r²SCAN single point (8 atoms, 4×4×4 k-mesh): 8 s on 4 vCPUs (AMD EPYC).", "Our DFT code, HSE06 single point with band energies (8 atoms, 75 k-points, bands at 1 k-point): 58 s on 16 vCPUs (AMD EPYC).", "Our DFT code, r²SCAN single point with band energies (8 atoms, 5×5×5 k-mesh, bands at 4 k-points): 15 s on 4 vCPUs (AMD EPYC).", "Our DFT code, r²SCAN DFPT Γ-point phonons, permittivity and Born charges with their ground state (8 atoms, 200 k-points, further k-points of its own for the field's response): 75 s on 16 vCPUs (AMD EPYC).", "pydefect, finite-size charge corrections, 9 runs: 2 to 3 s each on 4 vCPUs (AMD EPYC), summing to 22 s.", "Its runs, timed or not, include those on the perfect crystal, and any on an element, but not those behind its hull of competing phases."]}}